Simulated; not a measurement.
{"formula": "SiTe2", "space_group": "P2_1/c", "property": "relaxed structure and formation energy", "method": {"name": "r²SCAN+rVV10", "program": "dft"}, "notes": ["A learned potential took the relaxation's first steps, and DFT finished it. No distortion of lower symmetry was looked for, except any that an order of spins or orbitals brings, so the crystal may be unstable against one.", "The values with spin–orbit coupling rest on a further run, with no atom moved. All the others leave it out.", "The hull is built from a list of measured and predicted phases of these elements, in the same method. Most of those were relaxed by a learned potential and then loosely by DFT, which in a few left the potential's cell as it was.", "A label such as Si1 counts that element's sites, in the structure's order.", "The formation energy is relative to diamond Si and trigonal Te.", "Without spin–orbit coupling, a narrow gap in r²SCAN+rVV10 of a compound of Sb, Te, Hg or Tl can be too wide as well as too narrow.", "With spin–orbit coupling a gap in r²SCAN+rVV10 is usually too narrow, so it needn't be nearer the real one than the gap without."], "caution": "Some of these results are doubtful; see the notes after them.", "structure": {"cell": {"a": 8.576, "b": 8.872, "c": 15.985, "beta": 104.44}, "sites": [["Si", "4e", 0.0563, 0.1333, 0.3363], ["Si", "4e", 0.2053, 0.129, 0.667], ["Si", "4e", 0.3629, 0.1306, 1.0004], ["Te", "4e", 0.0682, 0.127, 0.9227], ["Te", "4e", 0.0878, 0.6172, 0.9139], ["Te", "4e", 0.2333, 0.6175, 0.2489], ["Te", "4e", 0.2736, 0.1314, 0.2542], ["Te", "4e", 0.4179, 0.1221, 0.5811], ["Te", "4e", 0.4318, 0.6081, 0.5896]], "relaxed_in": "r²SCAN+rVV10", "before_relaxation": {"source": "a guess, made by putting other elements into another crystal's structure, and relaxing or resizing it with learned potentials", "space_group": "P2_1/c", "cell": {"a": 8.565, "b": 8.754, "c": 16.554, "beta": 102.7}, "sites": [["Si", "4e", 0.0553, 0.1352, 0.336], ["Si", "4e", 0.2017, 0.1295, 0.6649], ["Si", "4e", 0.3624, 0.1295, 0.999], ["Te", "4e", 0.0715, 0.1225, 0.9218], ["Te", "4e", 0.0877, 0.6169, 0.9126], ["Te", "4e", 0.232, 0.6198, 0.2437], ["Te", "4e", 0.2706, 0.1311, 0.2523], ["Te", "4e", 0.4147, 0.1216, 0.5796], ["Te", "4e", 0.4282, 0.6087, 0.5879]]}}, "values": {"formation_energy_eV_per_atom": -0.083, "energy_above_hull_meV_per_atom": 0, "cohesive_energy_eV_per_atom": 3.36, "band_gap_eV": 1.03, "gap_is_direct": true, "least_direct_gap_eV": 1.03, "density_g_per_cm3": 4.79, "volume_Å3_per_atom": 32.72, "magnetic_order": "none", "formation_energy_with_spin_orbit_eV_per_atom": -0.075, "band_gap_with_spin_orbit_eV": 0.89, "least_direct_gap_with_spin_orbit_eV": 0.89, "dimensions_of_bonding": 3, "is_polar": false, "nearest_neighbours_Å": {"Si–Te": 2.52}, "neighbours": {"Si1, Si2 and Si3": "4 Te at 2.52 to 2.54 Å [SiTe₄ tetrahedron, angles 99 to 119°]", "Te1, Te2, Te3, Te4, Te5 and Te6": "2 Si at 2.52 to 2.54 Å (79 to 101° apart)"}, "shortest_distances_of_other_pairs_Å": {"Si–Si": 3.22}, "lowest_mixture_of_other_formulas": [{"formula": "Si2Te3", "space_group": "P1", "share_of_atoms": 0.833, "formation_energy_eV_per_atom": -0.097, "structure_is_from": "our own calculations"}, {"formula": "Te", "share_of_atoms": 0.167}], "energy_above_that_mixture_meV_per_atom": -2}, "measured": ["Measured on SiTe2 (phase not stated): density 4.39 g/cm³.", "Measured on SiTe2 (CdI2 type, P-3m1): density 4.39 g/cm³ (pycnometry)."], "notes_on_the_results": {"notes": ["Through its 4 Te, each Si shares an edge with 1 Si, and corners with 2 Si (Si–Te–Si 99 to 101°).", "Another structure of this formula, one built by analogy with a form of SiS₂, in space group I-42d, lies 5 meV per atom above the crystal, which counts as a tie, and its volume is about 2% larger.", "The relaxed crystal is itself among the listed phases, one built by analogy with a form of SiS₂.", "No moments survive from a start with parallel spins.", "The band gap is direct, at Γ.", "Its band edges weren't searched for again with spin–orbit coupling, so its gap with that may be too wide."], "on_the_method": {"known_error": "On compounds with a large volume per atom in our tests, it missed measured formation enthalpies by 0.06 eV per atom and volumes by 1.7% on average. Its competing phases and elements may have used any of our builds. Put on one zero, their energies agreed within 0.13 meV per atom in nine of ten, but about one magnetic run in fifty ended in another state."}}, "run_times": {"relaxation_and_ground_state": ["The learned potential PET-MAD, first guess at the structure, which DFT may not use (36 atoms): 17 s on 4 vCPUs (AMD EPYC).", "r²SCAN+rVV10 single point, 3 runs (36 atoms): from 9 s (9 k-points) to 25 s (12 k-points, spin-polarised) on 16 vCPUs, summing to 51 s.", "r²SCAN+rVV10 relaxation (36 atoms, 12 k-points, 8 steps): 28 s on 16 vCPUs (Intel Xeon).", "r²SCAN+rVV10 single point with band energies, 2 runs (36 atoms, 12 k-points): 14 s (bands at 5 k-points) and 23 s (bands at 36 k-points) on 16 vCPUs.", "r²SCAN+rVV10+SOC single point with band energies (36 atoms, 9 k-points, bands at 13 k-points): 60 s on 16 vCPUs (Intel Xeon).", "Together these used 48 vCPU-minutes."]}}